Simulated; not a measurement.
{"formula": "Ba8W3Re2O24", "space_group": "R-3m", "property": "plasma frequency and Fermi velocity", "method": {"name": "r²SCAN", "program": "The DFT code and BoltzTraP2 26.3.1", "known_error": "In our tests on 28 metals, its plasma frequencies missed the measured ones by 13% in the median and were mostly too high, most of all in the magnets Fe and FeSn, at 1.7 and 2.6 times the measured."}, "notes": ["BoltzTraP2 interpolated the bands from 111 irreducible k-points. The sums over the Fermi surface are at 300 K, without spin–orbit coupling. The plasma frequency is Drude's, unscreened. All electrons are taken to have one mean free path λ, which isn't calculated. Correlations that make electrons heavier are left out."], "caution": "Some of these results are doubtful; see the notes after them.", "structure": {"cell": {"a": 5.742, "c": 57.179}, "sites": [["Ba", "6c", 0, 0, 0.1493], ["Ba", "6c", 0, 0, 0.2288], ["Ba", "6c", 0, 0, 0.3151], ["Ba", "6c", 0, 0, 0.385], ["W", "3a", 0, 0, 0], ["W", "6c", 0, 0, 0.0826], ["Re", "6c", 0, 0, 0.4608], ["O", "18h", 0.1544, 0.8456, 0.4778], ["O", "18h", 0.1588, 0.8412, 0.9314], ["O", "18h", 0.1594, 0.8406, 0.019], ["O", "18h", 0.1632, 0.8368, 0.5589]], "relaxed_in": "r²SCAN", "starting_structure": "a calculated one from the Materials Project"}, "values": {"plasma_frequency_eV": 0.39, "rms_fermi_velocity_1e5_m_per_s": 0.66, "resistivity_times_mean_free_path_1e-16_ohm_m2": 245, "lowest_plasma_frequency_eV": 0.07, "highest_plasma_frequency_eV": 0.48, "resistivity_times_mean_free_path_along_best_axis_1e-16_ohm_m2": 165, "resistivity_times_mean_free_path_along_worst_axis_1e-16_ohm_m2": null}, "ground_state": {"method": "r²SCAN", "program": "dft", "energy_above_hull_meV_per_atom": 48, "magnetic_order": "none"}, "notes_on_the_results": {"notes": ["The plasma frequency is 0.48 eV in the ab plane and 0.07 along c, with a root mean square of 0.39. On their own k-mesh, these sums have 0.20 states per eV and atom at the Fermi level.", "The resistivity times λ is 165 × 10⁻¹⁶ Ω m² in the ab plane and 6200 along c, with a harmonic mean of 245. A product of over 999 isn't given as a value, since it is only rough, and the k-mesh's noise can make it far too low.", "A plasma frequency under 0.2 eV may be mostly the k-mesh's noise.", "In this method it has few carriers, whose number rests on a slight overlap of the bands, so these figures are only rough."]}, "run_times": {"this_property": ["r²SCAN single point with band energies, 5 runs (37 atoms, 100 k-points): from 16 s (bands at 20 k-points) to 1.9 min (bands at 320 k-points) on 16 vCPUs (AMD EPYC), summing to 4.9 min.", "BoltzTraP2, band interpolation and Boltzmann transport, 3 runs (37 atoms, 11 bands): from 2 s (49 irreducible k-points) to 4 s (111 irreducible k-points) on 4 vCPUs (AMD EPYC), summing to 9 s.", "Together these used 78 vCPU-minutes."]}}